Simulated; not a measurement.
{"formula": "MnB", "space_group": "Cmcm", "property": "relaxed structure and formation energy", "method": {"name": "r²SCAN", "program": "dft", "known_error": "On magnetic metals in our tests, it missed measured formation enthalpies by 0.08 eV per atom and volumes by 2% on average."}, "notes": ["A learned potential took the relaxation's first steps, and DFT finished it. No distortion of lower symmetry was looked for, except any that an order of spins or orbitals brings, so the crystal may be unstable against one.", "The hull is built from a list of measured and predicted phases of these elements, in the same method. Most of those were relaxed by a learned potential and then loosely by DFT, which in a few left the potential's cell as it was.", "In our tests the cohesive energies of 22 transition metals missed by 0.4 eV per atom on average, and a compound carries its elements' errors in proportion.", "The states at the Fermi level are averaged over about 0.1 eV.", "The formation energy is relative to antiferromagnetic δ-Mn (lower in r²SCAN than its usual form) and α-rhombohedral B.", "r²SCAN can give a metal moments that are too large, or that the real one lacks, and can choose the wrong order."], "structure": {"cell": {"a": 2.972, "b": 7.625, "c": 2.945}, "sites": [["Mn", "4c", 0, 0.1441, 0.25], ["B", "4c", 0, 0.4316, 0.25]], "relaxed_in": "r²SCAN", "before_relaxation": {"source": "a calculated one from the Materials Cloud three-dimensional crystals database, as copied in the data set Massive Atomic Diversity", "space_group": "Cmcm", "cell": {"a": 2.916, "b": 7.538, "c": 2.935}, "sites": [["Mn", "4c", 0, 0.1424, 0.25], ["B", "4c", 0, 0.4308, 0.25]]}}, "values": {"formation_energy_eV_per_atom": -0.458, "energy_above_hull_meV_per_atom": 11, "cohesive_energy_eV_per_atom": 5.17, "band_gap_eV": 0.0, "states_at_fermi_level_per_eV_per_atom": 0.31, "unenhanced_sommerfeld_coefficient_mJ_per_K2_per_mol_of_atoms": 0.73, "density_g_per_cm3": 6.54, "volume_Å3_per_atom": 8.34, "magnetic_order": "ferromagnetic", "kind_of_order_is_decided_in_this_method": true, "net_moment_μB_per_formula_unit": 2.09, "dimensions_of_bonding": 3, "is_polar": false, "nearest_neighbours_Å": {"B–B": 1.8, "Mn–B": 2.17}, "neighbours": {"Mn": "7 B (4 at 2.17, 1 at 2.19 and 2 at 2.20 Å) and 10 Mn at 2.64 to 2.97 Å", "B": "2 B at 1.80 Å (109° apart) and 7 Mn (4 at 2.17, 1 at 2.19 and 2 at 2.20 Å)"}, "lowest_mixture_of_other_formulas": [{"formula": "Mn5B6", "space_group": "Cmmm", "share_of_atoms": 0.733, "formation_energy_eV_per_atom": -0.416, "structure_is_by_analogy": true}, {"formula": "Mn5B3", "space_group": "I4/mcm", "share_of_atoms": 0.267, "formation_energy_eV_per_atom": -0.309, "structure_is_by_analogy": true}], "energy_above_that_mixture_meV_per_atom": -70}, "measured": ["Measured on MnB (Pnma): Sommerfeld coefficient 2.74 mJ/(K²·mol of atoms).", "Measured on MnB (Pnma): band gap 0 eV (a metal, no gap).", "Measured on MnB (orthorhombic, Pnma): density 6.36 g/cm³ (theoretical density from lattice).", "Measured on MnB (FeB type, Pnma): density 6.45 g/cm³ (directly measured, not X-ray, direct density measurement).", "Measured on MnB (orthorhombic, Pnma): density 6.45 g/cm³.", "Measured on MnB (Pnma): formation enthalpy -75.3 kJ/mol (298 K).", "Measured on MnB (orthorhombic, Pnma): formation enthalpy -75.3 kJ/mol (298.15 K).", "Measured: saturation moment per atom 0.77 μB (10 K, vibrating-sample magnetometry).", "Measured on MnB (Pnma): volume 8.59 Å³/atom (300 K, diffraction).", "Measured on MnB (Pnma): volume 8.58 Å³/atom (diffraction)."], "notes_on_the_results": {"notes": ["The crystal lies 11 meV per atom above another structure of this formula, a measured one (COD 4003013) in space group Pnma. That structure has a formation energy of −0.468 eV per atom and 8.3 Å³ per atom, and is listed with 8 atoms in its primitive cell. On its own mesh of k-points, that structure's gap is zero in r²SCAN (a full calculation may find another magnetic order).", "The relaxed crystal is itself among the listed phases, one built by analogy with a form of CrB."]}, "run_times": {"relaxation_and_ground_state": ["r²SCAN single point, 15 runs: from 3 s (4 atoms, 1,350 k-points, light settings) to 38 s (16 atoms, 384 k-points, spin-polarised, light settings) on 4 vCPUs (AMD EPYC), summing to 3.4 min.", "r²SCAN single point, 10 runs (spin-polarised): from 6 s (8 atoms, 720 k-points, light settings) to 25 s (8 atoms, 768 k-points, light settings) on 16 vCPUs, summing to 2.0 min.", "r²SCAN relaxation, 5 runs (spin-polarised): from 18 s (4 atoms, 1,200 k-points, 6 steps) to 69 s (8 atoms, 600 k-points, 7 steps) on 16 vCPUs (AMD EPYC), summing to 3.4 min.", "r²SCAN single point with band energies (4 atoms, 6,336 k-points, bands at 1,002 k-points, spin-polarised): 17 s on 16 vCPUs (AMD EPYC).", "Together these used 1.7 vCPU-hours."]}}